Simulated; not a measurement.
{"material": "amorphous SiO₂/largely crystalline HfO₂ with an oxide layer of 75% Ba and 25% Ti", "family": "dipole layers between amorphous silica and largely crystalline hafnia", "design": {"dopant": "Ba", "codopant": "Ti", "share": 25}, "added_cations_1e14_per_cm2": {"Ba": 5.44, "Ti": 1.81}, "method": "Learned potentials made this structure. NEP89 quenched the two films, and PET-MAD relaxed them, and then, with every mass set to 25 u, melted the middle of the stack at 5000 K, held it at 3200 K for 4.5 ps, cooled it to 1400 K in 9 ps and then to 100 K, and relaxed it. r²SCAN at 500 eV (PAW, Γ point, dipole correction) then relaxed it for up to 12 steps, towards 0.12 eV/Å. Atoms tagged 0 stayed where the potentials put them, and those tagged 2 moved as one body. The undoped stacks' and crystalline oxides' values were calculated beforehand in the DFT code, with the same PAW files. A threshold shift is the vacuum step of a blank, which is the same stack with a layer of HfO₂, less this stack's.", "check_against_measurements": "This method missed its check: for six elements, differences between mean shifts were 0.32 V off, where 0.25 was allowed and predicting no change gives 0.44. That supports a large change's direction, and not its size. The other quantities are unchecked. No measured shift was compared for Ba. Measured with Ti alone, in other stacks: about +0.25 V for 1 nm of its oxide (Maeng et al., Applied Physics Letters 96, 082905, 2010).", "limits": "There is no silicon channel, gate metal or fixed charge, and the layer was put at the interface by hand. The potentials have no explicit long-range electrostatics. PET-MAD's energies favour large dipoles more than r²SCAN's do, so it probably exaggerates differences between layers. The slab's free faces can set its gap. The melt's height is fixed by an assumed volume for each oxide, which the added thickness mostly repeats.", "note": "This is one small glass. Its step scatters from glass to glass by 0.6 to 1.2 V, depending on the layer, so only the mean of many is a prediction. A state's shares are as the DFT code divides it among the atoms, and another division would give other shares.", "zero_of_the_shifts": "The blank only adds HfO₂ to HfO₂, which should shift nothing, yet its vacuum step lies 0.26 ± 0.05 V from that of the stack with no layer, for an unknown cause. So the zero of these shifts is unsure by about that much, and those from the blank were mostly more negative than the measured ones.", "threshold_shift_of_all_cells_V": {"mean": -1.033, "standard_error": 0.081, "cells": 127, "mean_from_the_stack_with_no_layer": -0.768}, "r2SCAN": {"vacuum_step_hafnia_less_silica_eV": 0.154, "slab_gap_eV": 3.543, "highest_filled_state_shares": {"O": 0.95, "Si": 0.0, "Hf": 0.04, "Ba": 0.0, "Ti": 0.01}, "lowest_empty_state_shares": {"O": 0.22, "Si": 0.01, "Hf": 0.01, "Ba": 0.01, "Ti": 0.74}, "threshold_shift_V": -0.701, "largest_force_left_eV_per_angstrom": 0.092, "dopants": {"Ba": {"effective_coordination_number": 5.51, "oxygen_bond_angstrom": 2.743, "share_of_its_oxygens_on_Si": 0.62, "share_of_its_oxygens_on_Hf": 0.52}, "Ti": {"effective_coordination_number": 4.48, "oxygen_bond_angstrom": 1.856, "share_of_its_oxygens_on_Si": 0.25, "share_of_its_oxygens_on_Hf": 0.62}}, "Si_O_Si_bridges": 40, "oxygens_on_one_Si": 16, "O_O_bonds": 0}, "structure_from_the_learned_potentials": {"cell_angstrom": [10.5, 10.5, 29.0], "elements": "O O Si Si O O O O O Si O O O Si Si Si O O Si O Si O O Si O Si O Si O O O O O O O Si Si O Si O Si Si Si O O O Si Si O Si O O O O Si O O Si O O O O O O Si O O O O O Si O Hf O O O O Hf Hf Hf O O O O O Hf O Hf O Hf O O O O Hf Hf O O Hf O O O Hf Hf Hf O O O O Hf O O Hf O O Hf Hf O O O O O O O O Hf O Hf O O O O Hf O O O Hf Hf O Hf O O Hf O Ba O O O Ba Ba Ba O Ti O O Ba O O Ba Ti O O", "tags": "010111000101001111101011001110110110000000100001010000011011101101010011221212221111212121112222121211121222112221121122122111121112122122211212111111111111111111", "positions_angstrom": [[4.548, 9.423, 6.126], [9.838, 3.533, 9.166], [1.286, 8.733, 8.735], [0.643, 2.65, 9.567], [2.956, 10.22, 14.505], [3.88, 1.879, 10.847], [8.358, 1.677, 8.296], [8.595, 7.397, 7.59], [8.01, 4.345, 7.401], [4.936, 5.405, 9.846], [7.079, 8.586, 5.636], [0.261, 1.572, 10.738], [4.397, 6.359, 8.513], [4.321, 5.8, 7.016], [2.464, 7.27, 12.717], [1.513, 9.814, 13.933], [8.731, 8.68, 9.735], [5.246, 3.882, 9.36], [6.686, 1.728, 16.073], [0.946, 1.65, 8.278], [9.33, 7.34, 9.02], [2.76, 8.645, 8.048], [5.924, 1.328, 9.51], [1.828, 3.266, 16.616], [8.089, 6.135, 5.41], [7.242, 4.876, 6.057], [6.846, 9.643, 11.568], [4.608, 2.38, 9.534], [1.348, 8.244, 13.45], [6.336, 0.711, 5.154], [1.651, 6.247, 11.693], [3.772, 5.173, 10.944], [6.229, 2.314, 7.194], [3.012, 6.359, 13.965], [2.984, 4.087, 15.78], [0.662, 1.818, 6.668], [0.393, 9.435, 6.06], [3.767, 2.085, 8.128], [6.037, 2.273, 5.596], [2.039, 2.406, 6.092], [8.977, 3.139, 7.865], [6.831, 1.205, 8.194], [0.471, 0.028, 11.235], [0.237, 0.528, 5.761], [6.647, 10.227, 7.573], [4.456, 2.57, 5.455], [3.451, 2.866, 6.711], [8.262, 8.962, 11.28], [1.895, 8.942, 5.619], [2.232, 4.721, 11.335], [9.952, 2.892, 6.582], [6.951, 3.549, 5.084], [3.434, 4.455, 6.993], [9.718, 8.455, 5.467], [8.378, 7.651, 6.002], [6.246, 6.113, 10.508], [1.671, 3.832, 10.034], [3.227, 8.516, 6.474], [9.574, 9.869, 11.751], [6.036, 0.55, 15.146], [1.404, 0.216, 12.542], [3.613, 6.975, 6.146], [1.973, 3.809, 12.614], [6.267, 3.201, 15.475], [6.135, 9.835, 6.076], [8.824, 6.085, 9.882], [0.512, 7.299, 8.912], [8.093, 7.462, 11.987], [0.296, 9.447, 7.674], [5.799, 5.492, 6.45], [7.806, 6.008, 11.179], [1.32, 9.61, 10.12], [1.638, 0.095, 22.386], [5.473, 8.849, 21.907], [6.0, 1.548, 17.574], [0.269, 0.099, 23.859], [7.624, 3.88, 17.781], [9.475, 1.844, 23.486], [1.637, 7.095, 22.385], [9.475, 8.843, 23.489], [2.933, 5.222, 18.929], [4.288, 3.088, 19.79], [6.656, 10.37, 20.244], [9.406, 7.58, 19.214], [5.518, 7.098, 23.865], [6.896, 5.001, 16.298], [8.33, 0.094, 23.914], [4.795, 5.072, 19.845], [2.75, 1.845, 22.102], [7.773, 5.589, 19.131], [0.655, 9.578, 17.619], [9.378, 10.039, 19.781], [0.27, 7.098, 23.859], [8.329, 3.595, 23.913], [4.222, 8.844, 23.49], [6.886, 7.095, 22.391], [1.492, 7.075, 20.36], [0.222, 5.351, 21.902], [0.596, 8.773, 19.47], [7.998, 1.845, 22.102], [3.518, 7.164, 16.668], [1.442, 3.394, 20.254], [9.956, 0.291, 16.636], [1.637, 3.595, 22.385], [4.804, 9.06, 19.913], [8.329, 7.094, 23.916], [5.518, 0.097, 23.863], [7.998, 5.346, 22.102], [0.894, 4.305, 17.483], [6.081, 1.864, 19.553], [8.0, 8.844, 22.103], [5.518, 3.597, 23.865], [4.222, 5.344, 23.491], [1.399, 0.331, 20.227], [9.559, 4.606, 19.118], [4.223, 1.844, 23.492], [9.823, 1.42, 20.0], [10.367, 1.739, 18.108], [0.223, 8.849, 21.902], [5.472, 5.35, 21.908], [7.831, 6.57, 17.367], [0.269, 3.596, 23.857], [3.077, 3.596, 23.913], [2.895, 8.887, 18.94], [4.235, 0.553, 19.582], [2.704, 1.886, 19.553], [8.384, 1.754, 16.179], [6.887, 0.094, 22.391], [2.58, 2.145, 17.566], [8.499, 9.52, 17.111], [0.646, 2.565, 15.713], [3.078, 0.095, 23.914], [9.463, 3.438, 17.211], [0.222, 1.85, 21.9], [2.751, 8.845, 22.099], [1.152, 6.909, 18.049], [9.474, 5.345, 23.487], [6.886, 3.595, 22.391], [5.471, 1.85, 21.907], [0.923, 5.281, 19.484], [3.682, 8.139, 12.129], [3.077, 7.095, 23.912], [7.825, 8.868, 18.933], [2.75, 5.345, 22.1], [10.025, 7.31, 16.212], [5.507, 6.001, 15.136], [0.23, 10.089, 14.898], [8.084, 1.939, 19.468], [3.951, 10.291, 16.87], [9.829, 3.536, 13.413], [4.574, 9.552, 10.25], [5.726, 5.365, 18.152], [2.962, 7.094, 18.452], [6.65, 3.933, 20.259], [4.27, 7.074, 19.944], [3.729, 2.211, 13.468], [5.838, 8.868, 18.284], [8.9, 4.696, 15.654], [5.765, 8.734, 13.896], [3.754, 5.812, 15.491], [6.981, 7.145, 20.218], [8.085, 4.786, 12.115]]}, "structure_after_r2SCAN": {"cell_angstrom": [10.5, 10.5, 29.0], "elements": "O O Si Si O O O O O Si O O O Si Si Si O O Si O Si O O Si O Si O Si O O O O O O O Si Si O Si O Si Si Si O O O Si Si O Si O O O O Si O O Si O O O O O O Si O O O O O Si O Hf O O O O Hf Hf Hf O O O O O Hf O Hf O Hf O O O O Hf Hf O O Hf O O O Hf Hf Hf O O O O Hf O O Hf O O Hf Hf O O O O O O O O Hf O Hf O O O O Hf O O O Hf Hf O Hf O O Hf O Ba O O O Ba Ba Ba O Ti O O Ba O O Ba Ti O O", "tags": "010111000101001111101011001110110110000000100001010000011011101101010011221212221111212121112222121211121222112221121122122111121112122122211212111111111111111111", "positions_angstrom": [[4.548, 9.423, 6.126], [9.843, 3.539, 9.156], [1.286, 8.733, 8.735], [0.641, 2.645, 9.553], [3.12, 10.051, 14.248], [3.899, 1.908, 10.812], [8.358, 1.677, 8.296], [8.595, 7.397, 7.59], [8.01, 4.345, 7.401], [4.957, 5.41, 9.838], [7.079, 8.586, 5.636], [0.212, 1.574, 10.708], [4.397, 6.359, 8.513], [4.321, 5.8, 7.016], [2.521, 7.18, 12.511], [1.641, 9.724, 13.736], [8.779, 8.69, 9.707], [5.283, 3.903, 9.298], [6.853, 1.533, 15.767], [0.946, 1.65, 8.278], [9.341, 7.332, 9.018], [2.76, 8.645, 8.048], [5.942, 1.365, 9.506], [1.992, 3.098, 16.333], [8.089, 6.135, 5.41], [7.242, 4.876, 6.057], [6.836, 9.646, 11.434], [4.631, 2.417, 9.512], [1.419, 8.191, 13.18], [6.336, 0.711, 5.154], [1.664, 6.144, 11.553], [3.82, 5.089, 10.934], [6.229, 2.314, 7.194], [3.092, 6.309, 13.772], [3.153, 3.935, 15.511], [0.662, 1.818, 6.668], [0.393, 9.435, 6.06], [3.767, 2.085, 8.128], [6.037, 2.273, 5.596], [2.039, 2.406, 6.092], [8.977, 3.139, 7.865], [6.831, 1.205, 8.194], [0.458, 0.033, 11.199], [0.237, 0.528, 5.761], [6.647, 10.227, 7.573], [4.456, 2.57, 5.455], [3.451, 2.866, 6.711], [8.263, 8.978, 11.229], [1.895, 8.942, 5.619], [2.274, 4.625, 11.292], [9.952, 2.892, 6.582], [6.951, 3.549, 5.084], [3.434, 4.455, 6.993], [9.718, 8.455, 5.467], [8.378, 7.651, 6.002], [6.259, 6.116, 10.498], [1.716, 3.781, 9.966], [3.227, 8.516, 6.474], [9.562, 9.89, 11.732], [6.198, 0.354, 14.854], [1.466, 0.228, 12.434], [3.613, 6.975, 6.146], [2.017, 3.704, 12.551], [6.418, 2.992, 15.142], [6.135, 9.835, 6.076], [8.825, 6.082, 9.87], [0.512, 7.299, 8.912], [8.09, 7.482, 11.95], [0.296, 9.447, 7.674], [5.799, 5.492, 6.45], [7.816, 6.007, 11.171], [1.308, 9.629, 10.086], [1.855, -0.09, 22.072], [5.689, 8.665, 21.593], [6.172, 1.369, 17.265], [0.486, -0.086, 23.545], [7.768, 3.694, 17.46], [9.692, 1.66, 23.172], [1.854, 6.911, 22.071], [9.692, 8.659, 23.175], [3.117, 5.039, 18.638], [4.478, 2.908, 19.475], [6.856, 10.203, 19.941], [9.601, 7.437, 18.858], [5.735, 6.914, 23.551], [7.048, 4.802, 15.978], [8.546, -0.09, 23.601], [4.982, 4.889, 19.542], [2.966, 1.66, 21.789], [7.938, 5.416, 18.793], [0.828, 9.389, 17.338], [9.575, 9.889, 19.509], [0.487, 6.913, 23.546], [8.546, 3.411, 23.599], [4.439, 8.659, 23.176], [7.103, 6.911, 22.077], [1.686, 6.887, 20.044], [0.439, 5.166, 21.588], [0.795, 8.609, 19.184], [8.214, 1.661, 21.789], [3.759, 7.045, 16.399], [1.619, 3.201, 19.936], [10.097, 0.114, 16.422], [1.854, 3.411, 22.072], [4.986, 8.876, 19.63], [8.546, 6.91, 23.602], [5.735, -0.088, 23.55], [8.215, 5.162, 21.788], [1.069, 4.134, 17.195], [6.278, 1.695, 19.241], [8.217, 8.66, 21.789], [5.735, 3.412, 23.551], [4.438, 5.16, 23.177], [1.594, 0.149, 19.915], [9.727, 4.457, 18.782], [4.439, 1.659, 23.178], [10.014, 1.268, 19.717], [10.562, 1.58, 17.825], [0.44, 8.665, 21.589], [5.688, 5.165, 21.594], [7.978, 6.367, 17.021], [0.486, 3.412, 23.544], [3.294, 3.411, 23.599], [3.08, 8.712, 18.664], [4.429, 0.373, 19.265], [2.9, 1.704, 19.246], [8.546, 1.573, 15.88], [7.104, -0.09, 22.078], [2.767, 1.973, 17.254], [8.647, 9.343, 16.855], [0.82, 2.411, 15.416], [3.294, -0.09, 23.6], [9.622, 3.262, 16.932], [0.439, 1.665, 21.587], [2.968, 8.661, 21.785], [1.365, 6.72, 17.734], [9.691, 5.16, 23.174], [7.103, 3.411, 22.077], [5.688, 1.666, 21.593], [1.113, 5.095, 19.174], [3.735, 8.004, 11.86], [3.293, 6.91, 23.599], [8.009, 8.722, 18.689], [2.966, 5.161, 21.787], [10.172, 7.149, 15.969], [5.625, 5.777, 14.803], [0.363, 9.952, 14.695], [8.282, 1.772, 19.135], [4.141, 10.1, 16.615], [9.852, 3.267, 13.216], [4.518, 9.654, 10.216], [5.875, 5.178, 17.826], [3.149, 6.919, 18.176], [6.847, 3.761, 19.934], [4.453, 6.889, 19.657], [3.928, 2.169, 13.429], [6.021, 8.694, 18.01], [9.055, 4.495, 15.368], [5.804, 8.506, 13.694], [3.895, 5.677, 15.246], [7.186, 6.973, 19.901], [8.078, 4.787, 12.107]]}, "run_times": ["melt and quench of 2 cells with the learned potential PET-MAD, 64 runs (162 atoms): 2,388 to 5,431 s each on 4 vCPUs (AMD EPYC, Intel Xeon).", "r²SCAN relaxation, 127 runs (162 atoms): 102 to 823 s each on 16 vCPUs (AMD EPYC, Intel Xeon).", "HSE06 single point, 4 runs (162 atoms): 502 to 1,070 s each on 16 vCPUs (AMD EPYC, Intel Xeon)."]}